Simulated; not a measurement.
{"formula": "Li2CO3", "space_group": "C2/c", "property": "the electronic and static permittivities, Born charges and optical vibrations at Γ", "method": {"name": "the dielectric response, starting from the crystal as relaxed in PBE0", "program": "our DFT code", "run_in": "PBE0", "as_run": ["Our DFT code calculated the response to a field and the vibrations at Γ by perturbation theory in PBE0, for the relaxed crystal. The force constants come from a coarser k-mesh than usual, and are corrected by the change that r²SCAN shows between the two."], "by_quantity": ["birefringence: PBE0, of the electrons alone, at long wavelengths; in size", "refractive index: PBE0, of the electrons alone, at long wavelengths"], "in_general": "Perturbation theory gives the electronic permittivity and, except in most magnets, the Born charges. Where it can't take the ground state's functional, another stands in. Harmonic vibrations give the ions' part. Against measurements, r²SCAN's electronic permittivity was typically 5% off (HSE06's 2%), at worst 31% high or 66% low, and the top frequency 3%. Across 120 crystals, r²SCAN's static permittivity was typically 4% off below 20, and 21% above. Our DFT code gives the electrons' response and force constants. A repeat uses VASP. Our own scripts take slopes where runs give only forces or Berry phases, impose symmetry and sum rules, find the modes, and apply Gonze and Lee's formulas."}, "notes": ["Our DFT code calculated the response to a field and the vibrations at Γ by perturbation theory in PBE0, for the relaxed crystal. The force constants come from a coarser k-mesh than usual, and are corrected by the change that r²SCAN shows between the two."], "values": {"electronic_permittivity": 2.27, "static_permittivity": 5.3, "refractive_index": 1.506, "birefringence": 0.137, "lowest_optical_vibration_at_Γ_in_cm⁻¹": 98, "highest_vibration_at_Γ_without_the_longitudinal_shift_in_cm⁻¹": 1528, "highest_vibration_at_Γ_with_the_longitudinal_shift_in_cm⁻¹": 1666}, "structure": {"cell": {"a": 8.289, "b": 4.961, "c": 6.244, "beta": 114.17}, "sites": [["Li", "8f", 0.1982, 0.0515, 0.3388], ["C", "4e", 0, 0.5658, 0.25], ["O", "4e", 0, 0.8211, 0.25], ["O", "8f", 0.1468, 0.4359, 0.3141]], "relaxed_in": "PBE0", "starting_structure": "a measured one from the Crystallography Open Database"}, "notes_on_the_results": {"notes": ["Electronic permittivity ε∞, with the ions held: 2.41 along b, and from 2.00 to 2.40 in the plane of a and c, with a mean of 2.27. Well below the gap and above the vibrations, the mean gives a refractive index of 1.506, and the birefringence is 0.137.", "Born charges in e, as means over directions: Li +1.06, C +2.11 (principal values +0.49, +2.89 and +2.95), O1 −1.39 (principal values −2.30, −1.15 and −0.70), O2 −1.42 (principal values −2.35, −1.05 and −0.87).", "Static permittivity, with the ions free and the cell held: 4.86 along b, and from 4.97 to 5.98 in the plane of a and c, with a mean of 5.27. Of the 3.00 that the ions add to the mean, 0.72 comes from the vibration at 340 cm⁻¹ (kinetic energy 67% Li and 30% O), 0.50 from that at 144 cm⁻¹ (87% O and 12% Li) and 0.38 from that at 497 cm⁻¹ (83% Li and 14% O). The polar vibrations' mean frequency, weighted by what each adds and taken over inverse squares, is 278 cm⁻¹.", "Optical vibrations at Γ, without the longitudinal shift, run from 98 to 1528 cm⁻¹, and number 33. The lowest one's kinetic energy is 79% O and 13% C, and the highest one's 73% C and 27% O. With the field that a long polar wave brings, the highest frequency in any direction is 1666 cm⁻¹."]}, "run_times": {"this_calculation": ["Our DFT code, PBE0 DFPT Γ-point phonons with their ground state (12 atoms, 60 k-points): 7.5 min on 16 vCPUs (AMD EPYC).", "Our DFT code, r²SCAN DFPT Γ-point phonons with their ground state, 2 runs (12 atoms): 35 s (60 k-points) and 63 s (72 k-points) on 16 vCPUs.", "Our DFT code, PBE0 single point (12 atoms, 24 k-points): 9 s on 16 vCPUs (AMD EPYC).", "Our DFT code, PBE0 DFPT permittivity and Born charges with their ground state (12 atoms, 24 k-points): 69 s on 16 vCPUs (AMD EPYC).", "Together these used 2.8 vCPU-hours."]}}